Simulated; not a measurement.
{"formula": "C7H3N4I", "space_group": "P2_1", "property": "effective masses", "method": {"name": "r²SCAN+rVV10 without spin–orbit coupling or phonons, as the bare bands' conductivity masses, averaged over each edge's carriers at 300 K", "program": "The DFT code and BoltzTraP2 26.3.1", "known_error": "We have no test on crystals of molecules or on bands as narrow as its electrons', whose masses depend strongly on the functional, and whose real carriers often hop as small polarons."}, "notes": ["A carrier's mass is the harmonic mean over directions.", "The distance to the next band is the least at one k-point, among the states within 0.1 eV of the edge.", "Coordinates of k are in the reciprocal axes of the conventional cell.", "The remaining notes are on the crystal's structure and ground state.", "In a crystal of molecules, the gap in r²SCAN+rVV10 was typically 35 to 45% narrower than by G₀W₀ in our tests."], "values": {"electron_mass_mₑ": 8.3, "electron_masses_by_direction_mₑ": {"at 7° from a": 4.6, "at 7° from the normal to the ab plane": 12, "along b": 17}, "electron_density_of_states_mass_mₑ": 11, "effective_density_of_conduction_states_at_300_K_per_cm3": 8.7e+20, "conduction_bottom_at": "zone-boundary point k = (0, 0, 0.5)", "distance_to_the_next_conduction_band_eV": 0.0, "hole_mass_mₑ": 2.4, "hole_masses_by_direction_mₑ": {"at 2° from the normal to the ab plane": 1.4, "along b": 3.5, "at 2° from a": 3.8}, "hole_density_of_states_mass_mₑ": 2.3, "effective_density_of_valence_states_at_300_K_per_cm3": 9e+19, "valence_top_at": "zone-boundary point k = (0.5, 0, −0.5)", "distance_to_the_next_valence_band_eV": 0.22}, "structure": {"cell": {"a": 4.292, "b": 6.9, "c": 13.168, "beta": 97.75}, "sites": [["C", "2a", 0.0119, 0, 0.271], ["C", "2a", 0.0267, 0.2507, 0.8596], ["C", "2a", 0.0865, 0.9267, 0.1771], ["C", "2a", 0.1728, 0.396, 0.6714], ["C", "2a", 0.2175, 0.1473, 0.8011], ["C", "2a", 0.3814, 0.9711, 0.8089], ["C", "2a", 0.3998, 0.8356, 0.8889], ["H", "2a", 0.0272, 0.6922, 0.0686], ["H", "2a", 0.1021, 0.1396, 0.2989], ["H", "2a", 0.2349, 0.0114, 0.1336], ["N", "2a", 0.2836, 0.2208, 0.7093], ["N", "2a", 0.4126, 0.7237, 0.9549], ["N", "2a", 0.4687, 0.449, 0.2745], ["N", "2a", 0.4769, 0.0972, 0.6651], ["I", "2a", 0.2983, 0.4913, 0.5334]], "relaxed_in": "r²SCAN+rVV10", "starting_structure": "a measured one from the Crystallography Open Database"}, "ground_state": {"method": "r²SCAN+rVV10", "program": "dft", "energy_above_hull_meV_per_atom": 418, "magnetic_order": "none"}, "run_times": {"this_property": ["r²SCAN+rVV10 single point with band energies, 6 runs (30 atoms, 30 k-points): from 8 s (bands at 1 k-point) to 91 s (bands at 320 k-points) on 16 vCPUs, summing to 3.3 min.", "BoltzTraP2, band interpolation and Boltzmann transport (30 atoms, 4 bands, 475 irreducible k-points): 4 s on 4 vCPUs (Intel Xeon).", "Together these used 53 vCPU-minutes."]}}